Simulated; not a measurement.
{"material": "amorphous SiO₂/largely crystalline HfO₂ with an oxide layer of 50% Ra and 50% Yb", "family": "dipole layers between amorphous silica and largely crystalline hafnia", "design": {"dopant": "Yb", "codopant": "Ra", "share": 50}, "added_cations_1e14_per_cm2": {"Ra": 3.63, "Yb": 3.63}, "method": "Learned potentials made this structure. NEP89 quenched the two films, and PET-MAD relaxed them, and then, with every mass set to 25 u, melted the middle of the stack at 5000 K, held it at 3200 K for 4.5 ps, cooled it to 1400 K in 9 ps and then to 100 K, and relaxed it. r²SCAN in VASP at 420 eV (PAW, Γ point, dipole correction) then relaxed it for up to 12 steps, towards 0.12 eV/Å. Atoms tagged 0 stayed where the potentials put them, and those tagged 2 moved as one body. A threshold shift is the vacuum step of a blank, which is the same stack with a layer of HfO₂, less this stack's. The learned potential is poor for open 4f shells, so it melted Lu in place of Yb, and only the DFT relaxation tells the two apart. There Yb is trivalent, with its 4f electrons held in the core, so their levels are left out of the gap. Our DFT code has no PAW file of Eu, Gd or Yb with 4f in the core, so VASP calculated these cells. The undoped ones are our DFT code's.", "check_against_measurements": "This method missed its check: for six elements, differences between mean shifts were 0.32 V off, where 0.25 was allowed and predicting no change gives 0.44. That supports a large change's direction, and not its size. The other quantities are unchecked. No measured shift was compared for Ra. No measured shift was compared for Yb.", "limits": "There is no silicon channel, gate metal or fixed charge, and the layer was put at the interface by hand. The potentials have no explicit long-range electrostatics. PET-MAD's energies favour large dipoles more than r²SCAN's do, so it probably exaggerates differences between layers. The slab's free faces can set its gap. The melt's height is fixed by an assumed volume for each oxide, which the added thickness mostly repeats.", "note": "This is one small glass. Its step scatters from glass to glass by 0.6 to 1.2 V, depending on the layer, so only the mean of many is a prediction. A state's shares are of its weight inside VASP's PAW spheres, and another division would give other shares.", "zero_of_the_shifts": "The blank only adds HfO₂ to HfO₂, which should shift nothing, yet its vacuum step lies 0.26 ± 0.05 V from that of the stack with no layer, for an unknown cause. So the zero of these shifts is unsure by about that much, and those from the blank were mostly more negative than the measured ones.", "threshold_shift_of_all_cells_V": {"mean": -0.791, "standard_error": 0.085, "cells": 128, "mean_from_the_stack_with_no_layer": -0.526}, "r2SCAN": {"vacuum_step_hafnia_less_silica_eV": -0.076, "slab_gap_eV": 3.512, "highest_filled_state_shares": {"O": 0.81, "Si": 0.0, "Hf": 0.01, "Ra": 0.09, "Yb": 0.09}, "lowest_empty_state_shares": {"O": 0.56, "Si": 0.38, "Hf": 0.0, "Ra": 0.01, "Yb": 0.04}, "threshold_shift_V": -0.658, "largest_force_left_eV_per_angstrom": 0.199, "dopants": {"Ra": {"effective_coordination_number": 6.47, "oxygen_bond_angstrom": 2.853, "share_of_its_oxygens_on_Si": 0.26, "share_of_its_oxygens_on_Hf": 0.7}, "Yb": {"effective_coordination_number": 4.92, "oxygen_bond_angstrom": 2.174, "share_of_its_oxygens_on_Si": 0.45, "share_of_its_oxygens_on_Hf": 0.45}}, "Si_O_Si_bridges": 44, "oxygens_on_one_Si": 8, "O_O_bonds": 0}, "structure_from_the_learned_potentials": {"cell_angstrom": [10.5, 10.5, 30.0], "elements": "O O Si O O O O O O O Si O O O Si Si O O Si Si O O Si Si O O Si O Si Si O Si Si Si Si Si O Si Si O Si O Si O O O O O Si O O O O O O Si O O O O O O O Si O O Si O O O O O O Hf Hf Hf O O O Hf O O O O O Hf O O O Hf Hf Hf O O O Hf O O O O O Hf O O O O O O O Hf O O O O Hf O Hf O O Hf Hf O O O Hf O O O O O Hf O Hf Hf Hf Hf O Hf O O O Hf O Hf O Ra O O O Yb Ra O O O Ra O Yb Yb Yb Ra O O", "tags": "101000101101001011110110100000111000111111111010111100001000001000010111221122212111221111121222212112122121221211111212211122222221111211122221111111111111111111", "positions_angstrom": [[8.523, 8.312, 10.319], [10.096, 2.97, 6.281], [1.264, 9.828, 11.403], [10.276, 7.886, 8.404], [8.275, 9.634, 7.761], [0.673, 5.413, 7.523], [8.485, 5.554, 10.281], [6.567, 9.819, 5.616], [0.993, 6.297, 9.977], [2.328, 0.324, 11.984], [7.968, 6.648, 6.63], [6.909, 3.096, 12.806], [10.433, 0.871, 7.826], [6.603, 4.826, 8.622], [5.7, 6.94, 12.932], [10.237, 1.318, 6.271], [7.41, 4.958, 14.615], [7.695, 2.979, 10.341], [8.136, 2.594, 11.88], [1.966, 5.317, 10.814], [8.426, 7.992, 5.774], [3.722, 2.351, 11.424], [6.206, 4.155, 13.839], [3.906, 7.888, 8.18], [3.284, 6.168, 11.148], [9.047, 0.356, 5.647], [1.273, 0.52, 8.657], [5.052, 3.951, 6.801], [8.095, 9.594, 6.148], [8.754, 8.41, 8.713], [5.314, 5.356, 13.126], [3.541, 7.758, 11.192], [3.17, 2.638, 9.929], [2.573, 0.771, 6.117], [4.541, 2.48, 7.251], [5.128, 10.182, 6.281], [2.03, 8.362, 11.596], [0.333, 3.77, 12.98], [9.259, 0.052, 13.274], [8.476, 9.385, 14.048], [8.123, 6.906, 11.112], [4.46, 7.944, 12.491], [2.771, 1.747, 12.615], [2.452, 4.088, 9.95], [1.09, 5.143, 12.224], [2.347, 10.496, 7.552], [1.457, 2.674, 12.651], [4.578, 6.407, 8.031], [8.049, 4.258, 9.398], [9.499, 3.446, 12.138], [6.587, 6.976, 11.553], [10.007, 1.046, 14.276], [7.896, 7.128, 8.199], [5.435, 1.147, 6.963], [3.135, 2.264, 6.455], [9.962, 4.317, 7.243], [8.449, 1.001, 12.159], [4.354, 2.448, 8.858], [2.32, 7.533, 7.941], [6.473, 6.124, 6.273], [8.878, 5.3, 6.52], [1.109, 0.936, 5.436], [4.009, 8.365, 9.763], [0.96, 6.769, 8.417], [9.624, 3.639, 8.69], [4.681, 8.892, 7.166], [5.628, 5.337, 7.424], [1.919, 1.729, 9.478], [3.78, 10.468, 5.357], [10.472, 9.618, 12.378], [3.394, 1.497, 14.045], [0.892, 9.97, 9.847], [5.871, 5.769, 22.632], [7.126, 2.267, 24.214], [8.935, 4.024, 19.188], [6.308, 2.331, 20.56], [8.594, 5.771, 22.819], [5.872, 2.267, 22.631], [5.834, 0.518, 24.588], [3.422, 2.321, 15.904], [5.832, 7.524, 24.588], [2.563, 2.52, 19.719], [5.259, 3.317, 14.874], [7.266, 7.608, 20.462], [0.579, 4.019, 24.58], [9.71, 7.519, 23.106], [1.87, 0.138, 19.829], [9.892, 7.532, 20.981], [10.114, 5.987, 18.902], [3.722, 0.722, 19.145], [8.658, 0.557, 18.981], [7.128, 9.266, 24.214], [7.257, 0.51, 20.606], [3.346, 2.27, 22.828], [5.874, 9.264, 22.63], [9.709, 4.019, 23.106], [0.58, 0.518, 24.581], [4.802, 7.509, 20.993], [8.596, 9.268, 22.82], [4.797, 4.05, 20.975], [0.147, 7.28, 14.773], [4.458, 7.522, 23.118], [7.368, 9.386, 18.671], [8.276, 7.517, 24.636], [3.021, 4.019, 24.64], [4.603, 9.365, 18.985], [5.833, 4.021, 24.589], [2.285, 5.349, 19.418], [8.273, 4.019, 24.632], [1.871, 9.268, 24.213], [10.36, 3.997, 20.805], [0.579, 7.519, 24.581], [3.804, 0.793, 17.071], [3.61, 3.942, 17.134], [6.228, 5.825, 20.541], [7.415, 4.054, 20.803], [0.813, 2.042, 20.484], [0.622, 5.763, 22.624], [8.983, 6.837, 12.486], [1.872, 5.767, 24.212], [7.128, 5.769, 24.213], [1.923, 7.703, 20.495], [4.704, 0.578, 20.96], [7.652, 2.395, 18.927], [9.709, 0.52, 23.108], [3.344, 9.272, 22.828], [3.02, 0.52, 24.643], [3.345, 5.771, 22.826], [0.619, 2.267, 22.626], [8.275, 0.518, 24.635], [4.46, 0.52, 23.119], [9.982, 0.482, 20.947], [8.56, 7.551, 18.804], [0.601, 9.2, 20.522], [6.063, 9.281, 20.446], [4.46, 4.021, 23.116], [4.956, 5.76, 18.923], [3.767, 4.047, 19.161], [6.357, 7.562, 14.252], [0.621, 9.264, 22.626], [8.592, 2.268, 22.819], [1.873, 2.269, 24.212], [3.018, 7.519, 24.641], [0.76, 5.992, 20.533], [8.793, 0.723, 16.97], [1.152, 5.494, 16.667], [9.979, 9.216, 18.831], [0.048, 4.086, 14.498], [5.046, 2.334, 18.957], [3.493, 7.444, 19.077], [6.655, 9.861, 16.05], [10.19, 2.147, 18.906], [8.298, 7.487, 16.807], [7.627, 5.667, 18.937], [6.446, 4.385, 16.951], [2.29, 7.728, 17.4], [8.386, 6.971, 14.728], [0.44, 7.272, 12.813], [9.942, 2.395, 15.973], [0.921, 9.597, 16.393], [9.165, 4.002, 17.19], [1.502, 2.235, 16.223]]}, "structure_after_r2SCAN": {"cell_angstrom": [10.5, 10.5, 30.0], "elements": "O O Si O O O O O O O Si O O O Si Si O O Si Si O O Si Si O O Si O Si Si O Si Si Si Si Si O Si Si O Si O Si O O O O O Si O O O O O O Si O O O O O O O Si O O Si O O O O O O Hf Hf Hf O O O Hf O O O O O Hf O O O Hf Hf Hf O O O Hf O O O O O Hf O O O O O O O Hf O O O O Hf O Hf O O Hf Hf O O O Hf O O O O O Hf O Hf Hf Hf Hf O Hf O O O Hf O Hf O Ra O O O Yb Ra O O O Ra O Yb Yb Yb Ra O O", "tags": "101000101101001011110110100000111000111111111010111100001000001000010111221122212111221111121222212112122121221211111212211122222221111211122221111111111111111111", "positions_angstrom": [[8.536, 8.358, 10.303], [10.096, 2.97, 6.281], [1.316, 9.895, 11.438], [10.276, 7.886, 8.404], [8.275, 9.634, 7.761], [0.673, 5.413, 7.523], [8.473, 5.605, 10.292], [6.567, 9.819, 5.616], [1.036, 6.299, 9.963], [2.394, 0.354, 12.067], [7.968, 6.648, 6.63], [7.069, 3.361, 12.804], [10.433, 0.871, 7.826], [6.603, 4.826, 8.622], [5.764, 7.139, 12.966], [10.237, 1.318, 6.271], [7.577, 5.298, 14.53], [7.756, 3.003, 10.367], [8.243, 2.703, 11.917], [2.052, 5.357, 10.794], [8.426, 7.992, 5.774], [3.817, 2.307, 11.38], [6.384, 4.426, 13.844], [3.906, 7.888, 8.18], [3.355, 6.238, 11.104], [9.047, 0.356, 5.647], [1.273, 0.52, 8.657], [5.052, 3.951, 6.801], [8.095, 9.594, 6.148], [8.754, 8.41, 8.713], [5.359, 5.56, 13.191], [3.584, 7.831, 11.181], [3.186, 2.633, 9.936], [2.573, 0.771, 6.117], [4.541, 2.48, 7.251], [5.128, 10.182, 6.281], [2.07, 8.417, 11.568], [0.477, 3.819, 12.952], [9.406, 0.196, 13.341], [8.598, 9.565, 14.129], [8.147, 6.971, 11.137], [4.481, 8.074, 12.476], [2.915, 1.785, 12.646], [2.528, 4.109, 9.956], [1.2, 5.19, 12.195], [2.347, 10.496, 7.552], [1.629, 2.751, 12.63], [4.578, 6.407, 8.031], [8.057, 4.287, 9.428], [9.663, 3.488, 12.078], [6.61, 7.095, 11.552], [10.267, 1.183, 14.26], [7.896, 7.128, 8.199], [5.435, 1.147, 6.963], [3.135, 2.264, 6.455], [9.962, 4.317, 7.243], [8.517, 1.125, 12.264], [4.354, 2.448, 8.858], [2.32, 7.533, 7.941], [6.473, 6.124, 6.273], [8.878, 5.3, 6.52], [1.109, 0.936, 5.436], [4.037, 8.417, 9.734], [0.96, 6.769, 8.417], [9.624, 3.639, 8.69], [4.681, 8.892, 7.166], [5.628, 5.337, 7.424], [1.919, 1.759, 9.446], [3.78, 10.468, 5.357], [10.51, 9.706, 12.376], [3.632, 1.64, 14.037], [0.938, 10.001, 9.87], [6.411, 6.193, 22.537], [7.665, 2.691, 24.119], [9.392, 4.428, 19.124], [6.778, 2.744, 20.478], [9.134, 6.195, 22.724], [6.411, 2.691, 22.536], [6.373, 0.942, 24.493], [3.764, 2.629, 15.867], [6.372, 7.948, 24.493], [3.053, 2.917, 19.723], [5.507, 3.54, 14.894], [7.73, 7.99, 20.392], [1.119, 4.443, 24.485], [10.25, 7.943, 23.012], [2.319, 0.553, 19.722], [10.392, 7.958, 20.925], [10.552, 6.421, 18.825], [4.178, 1.129, 19.1], [9.1, 0.942, 18.928], [7.668, 9.69, 24.119], [7.718, 0.921, 20.546], [3.886, 2.694, 22.733], [6.414, 9.688, 22.535], [10.248, 4.443, 23.011], [1.119, 0.942, 24.486], [5.286, 7.919, 20.908], [9.135, 9.692, 22.725], [5.274, 4.47, 20.895], [0.281, 7.506, 14.705], [4.998, 7.946, 23.023], [7.815, 9.777, 18.678], [8.815, 7.941, 24.542], [3.56, 4.443, 24.545], [5.074, 9.775, 18.914], [6.372, 4.445, 24.494], [2.741, 5.757, 19.333], [8.813, 4.443, 24.537], [2.41, 9.692, 24.118], [10.843, 4.412, 20.715], [1.118, 7.943, 24.486], [4.264, 1.16, 17.039], [3.94, 4.235, 17.094], [6.688, 6.209, 20.45], [7.885, 4.459, 20.753], [1.277, 2.443, 20.389], [1.162, 6.187, 22.529], [9.041, 6.956, 12.478], [2.412, 6.191, 24.117], [7.667, 6.193, 24.118], [2.372, 8.13, 20.317], [5.186, 0.987, 20.883], [8.124, 2.803, 18.903], [10.249, 0.944, 23.013], [3.883, 9.696, 22.733], [3.559, 0.944, 24.548], [3.884, 6.195, 22.731], [1.158, 2.691, 22.531], [8.815, 0.942, 24.54], [5.0, 0.944, 23.024], [10.468, 0.888, 20.878], [8.959, 7.932, 18.731], [1.063, 9.616, 20.421], [6.533, 9.678, 20.37], [5.0, 4.445, 23.022], [5.408, 6.132, 18.833], [4.2, 4.445, 19.08], [6.436, 7.836, 14.223], [1.16, 9.688, 22.531], [9.132, 2.692, 22.724], [2.412, 2.692, 24.117], [3.558, 7.943, 24.546], [1.223, 6.42, 20.423], [9.116, 1.082, 16.957], [1.549, 5.801, 16.568], [10.415, 9.59, 18.756], [0.223, 4.228, 14.447], [5.502, 2.746, 18.891], [3.955, 7.827, 18.944], [6.766, 10.122, 16.215], [10.639, 2.529, 18.836], [8.46, 7.838, 16.808], [8.08, 6.04, 18.895], [6.861, 4.687, 16.952], [2.86, 8.07, 17.212], [8.497, 7.375, 14.737], [0.512, 7.301, 12.769], [10.28, 2.659, 15.976], [1.284, 9.873, 16.268], [9.608, 4.351, 17.147], [1.845, 2.507, 16.158]]}, "run_times": ["melt and quench of 2 cells with the learned potential PET-MAD, 64 runs (162 atoms): 2,057 to 6,083 s each on 4 vCPUs (AMD EPYC, Intel Xeon).", "r²SCAN relaxation in VASP, 128 runs (162 atoms): 1,213 to 7,098 s each on 16 vCPUs (AMD EPYC, Intel Xeon).", "HSE06 single point in VASP, 4 runs (162 atoms): 1,849 to 2,240 s each on 16 vCPUs (AMD EPYC, Intel Xeon)."]}